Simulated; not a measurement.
{"formula": "VAuZn", "space_group": "Cmcm", "property": "plasma frequency and Fermi velocity", "method": {"name": "r²SCAN", "program": "The DFT code and BoltzTraP2 26.3.1", "known_error": "In our tests on 28 metals, its plasma frequencies missed the measured ones by 13% in the median and were mostly too high, most of all in the magnets Fe and FeSn, at 1.7 and 2.6 times the measured."}, "notes": ["BoltzTraP2 interpolated the bands from 513 irreducible k-points. The sums over the Fermi surface are at 300 K, without spin–orbit coupling. The plasma frequency is Drude's, unscreened. All electrons are taken to have one mean free path λ, which isn't calculated. Correlations that make electrons heavier are left out.", "These are the figures of the magnetic order that is given, and can change much with that order.", "The remaining notes are on the crystal's structure and ground state.", "r²SCAN's large moments on V made several metals' volumes over 5% too large in our tests."], "caution": "The crystal's structure or ground state is in some doubt; see the notes after the results.", "values": {"plasma_frequency_eV": 4.17, "rms_fermi_velocity_1e5_m_per_s": 4.24, "resistivity_times_mean_free_path_1e-16_ohm_m2": 14.6, "lowest_plasma_frequency_eV": 2.52, "highest_plasma_frequency_eV": 4.9, "resistivity_times_mean_free_path_along_best_axis_1e-16_ohm_m2": 11.3, "resistivity_times_mean_free_path_along_worst_axis_1e-16_ohm_m2": 29.1}, "structure": {"cell": {"a": 3.672, "b": 12.597, "c": 3.917}, "sites": [["V", "4c", 0, 0.2477, 0.25], ["Au", "4c", 0, 0.9144, 0.25], ["Zn", "4c", 0, 0.5862, 0.25]], "relaxed_in": "r²SCAN", "starting_structure": "a calculated one from the Alexandria database"}, "ground_state": {"method": "r²SCAN", "program": "dft", "energy_above_hull_meV_per_atom": 0, "magnetic_order": "antiferromagnetic"}, "notes_on_the_results": {"notes": ["The plasma frequency is 4.90 eV along c, 4.67 along a and 2.52 along b, with a root mean square of 4.17. On their own k-mesh, these sums have 0.56 states per eV and atom at the Fermi level.", "The resistivity times λ is 11.3 × 10⁻¹⁶ Ω m² along c, 12.0 along a and 29.1 along b, with a harmonic mean of 14.6.", "The remaining notes are on the crystal's structure and ground state.", "Only some starts reach its moments, and DFT often gives such a metal moments that the real one lacks, so this one's may not be real."]}, "run_times": {"this_property": ["r²SCAN single point with band energies, 5 runs (12 atoms, 480 k-points, spin-polarised): from 19 s (bands at 88 k-points) to 47 s (bands at 320 k-points) on 16 vCPUs (AMD EPYC), summing to 2.8 min.", "BoltzTraP2, band interpolation and Boltzmann transport, 3 runs (12 atoms, 16 bands): from 13 s (88 irreducible k-points) to 14 s (210 irreducible k-points) on 4 vCPUs (AMD EPYC), summing to 40 s.", "Together these used 48 vCPU-minutes."]}}